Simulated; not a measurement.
{"formula": "KCmTe4", "space_group": "P4/nbm", "property": "band gap", "method": {"name": "HSE06, without phonons or spin–orbit coupling, but for the values that name the coupling", "program": "dft", "known_error": "We have no test on such magnets, and in our tests on four magnetic dioxides of actinides HSE06 missed the measured gap by 0.3 eV on average."}, "notes": ["Whether the gap is direct is judged in the zone of the magnetic cell, which is twice as large as the crystal's primitive cell and folds its bands.", "That is with the moments along c, and is only an estimate, since a magnet's band edges may be other states in the two methods.", "The remaining notes are on the crystal's structure and ground state.", "Nearly all the compounds of Cm from which the hull is built are copies of like elements' compounds, so a missing competing phase is likelier than usual.", "r²SCAN+rVV10 can choose the wrong magnetic order, or give one to a crystal that really has none."], "caution": "The crystal's structure or ground state is in some doubt; see the notes after the results.", "structure": {"origin_choice": 2, "cell": {"a": 6.876, "c": 8.656}, "sites": [["K", "2a", 0.25, 0.25, 0], ["Cm", "2b", 0.25, 0.25, 0.5], ["Te", "8m", 0.1062, 0.8938, 0.2837]], "relaxed_in": "r²SCAN+rVV10", "starting_structure": "a guess, made by putting other elements into another crystal's structure, with its cell estimated from like compounds, by learned potentials and a fit to DFT's volumes"}, "values": {"band_gap_eV": 0.8, "gap_type": "indirect", "least_direct_gap_eV": 0.97, "band_gap_with_spin_orbit_eV": 0.71}, "ground_state": {"method": "r²SCAN+rVV10", "program": "dft", "energy_above_hull_meV_per_atom": 0, "band_gap_eV": 0.53, "band_gap_with_spin_orbit_eV": 0.44, "magnetic_order": "antiferromagnetic"}, "notes_on_the_results": {"notes": ["The gap with spin–orbit coupling is HSE06's, less the 0.09 eV that the coupling takes from the gap in r²SCAN+rVV10 on this structure.", "The coupling changes the ground state's gap by at most a third, and on average narrows its direct gaps by under a third of the least one, so the bands are taken not to be inverted by it.", "The remaining notes are on the crystal's structure and ground state.", "The ground state's band edges weren't searched for again with spin–orbit coupling, so its gap with that may be too wide."]}, "run_times": {"this_property": ["HSE06 single point with band energies, 2 runs (24 atoms, 16 k-points, bands at 5 k-points, spin-polarised): 10 to 11 min each on 32 vCPUs (Intel Xeon).", "PBEsol+U single point, 2 runs (24 atoms, 9 k-points, spin-polarised): 33 to 41 s each on 4 vCPUs (Intel Xeon).", "PBEsol+U search for the lowest filling of the orbitals (24 atoms, 9 k-points, spin-polarised, light settings): 21 s on 4 vCPUs (Intel Xeon).", "Together these used 11 vCPU-hours."]}}